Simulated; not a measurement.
{"series": "ZnO with n Mg on cation sites, in a cell of 48 formula units, as a film at -2% strain", "what_changes": "the number n", "about": "These values are gathered from the members' own records, and the series may have further members that aren't given here. A pair of members is compared in the methods that have both. The methods disagree on it if two put it in opposite orders, each by more than any stated margin, and it's otherwise too close to tell if one is within that margin. Signs are counted likewise. A percentage is null where the mean size is within the margin. Agreement between methods doesn't show that they're right.", "quantities": [{"quantity": "the wurtzite phase's gap, in eV", "methods_and_checks": ["DFT, from structures that the learned potential PET-MAD proposed. Each semilocal functional has its own relaxations, and any other method is a single point on those of r²SCAN+rVV10. A film is a bulk cell, strained from its own composition's stress-free wurtzite phase. The gap counts a defect's level. The nearest checks against measurements follow. The HSE06 gap, against AlScN, AlBN, AlYN and ZnMgO films: 12% off on 13 values (mark 10%); the changes are 39% off; 7 of 8 go the right way. This missed our marks."], "members": [{"member": "n = 0 (Zn48O48)", "r²SCAN+rVV10": 1.19, "r²SCAN": 1.23, "PBEsol": 0.69, "LDA": 0.78, "HSE06": 2.54, "G₀W₀@r²SCAN": 3.07}, {"member": "n = 8 (Zn40Mg8O48)", "r²SCAN+rVV10": 1.6, "r²SCAN": 1.64, "PBEsol": 1.08, "LDA": 1.18, "HSE06": 2.94}, {"member": "n = 16 (Zn32Mg16O48)", "r²SCAN+rVV10": 2.01, "r²SCAN": 2.05, "PBEsol": 1.46, "LDA": 1.57, "HSE06": 3.32}, {"member": "n = 24 (Zn24Mg24O48)", "r²SCAN+rVV10": 2.43, "r²SCAN": 2.47, "PBEsol": 1.84, "LDA": 1.97, "HSE06": 3.72}, {"member": "n = 32 (Mg32Zn16O48)", "r²SCAN+rVV10": 2.95, "r²SCAN": 2.99, "PBEsol": 2.32, "LDA": 2.46, "HSE06": 4.2}], "agreement": {"margin": 0.03, "all methods": {"on_each_member's_sign": {"agree": 5, "disagree": 0}, "on_each_pair's_order": {"agree": 10, "disagree": 0}}, "r²SCAN against r²SCAN+rVV10": {"on_each_member's_sign": {"agree": 5, "disagree": 0}, "on_each_pair's_order": {"agree": 10, "disagree": 0}, "mean_difference": 0.04, "mean_absolute_difference_as_percent_of_the_mean_size": 2.0, "mean_absolute_difference_in_changes_between_members_as_percent_of_their_mean_size": 0.0}, "PBEsol against r²SCAN+rVV10": {"on_each_member's_sign": {"agree": 5, "disagree": 0}, "on_each_pair's_order": {"agree": 10, "disagree": 0}, "mean_difference": -0.558, "mean_absolute_difference_as_percent_of_the_mean_size": 27.4, "mean_absolute_difference_in_changes_between_members_as_percent_of_their_mean_size": 7.6}, "LDA against r²SCAN+rVV10": {"on_each_member's_sign": {"agree": 5, "disagree": 0}, "on_each_pair's_order": {"agree": 10, "disagree": 0}, "mean_difference": -0.444, "mean_absolute_difference_as_percent_of_the_mean_size": 21.8, "mean_absolute_difference_in_changes_between_members_as_percent_of_their_mean_size": 4.6}, "HSE06 against r²SCAN+rVV10": {"on_each_member's_sign": {"agree": 5, "disagree": 0}, "on_each_pair's_order": {"agree": 10, "disagree": 0}, "mean_difference": 1.31, "mean_absolute_difference_as_percent_of_the_mean_size": 64.2, "mean_absolute_difference_in_changes_between_members_as_percent_of_their_mean_size": 5.7}}}, {"quantity": "the barrier to uniform reversal by the layered hexagonal structure, in meV per formula unit", "methods_and_checks": ["DFT, from structures that the learned potential PET-MAD proposed. Each semilocal functional has its own relaxations, and any other method is a single point on those of r²SCAN+rVV10. A film is a bulk cell, strained from its own composition's stress-free wurtzite phase. A barrier is its top over the starting state, so it leaves out the larger climb from any lower structure on the way. Barriers have no measured values. The nearest checks against measurements follow, for r²SCAN+rVV10. The steepest slope of a uniform reversal's energy against its polarisation, in stress-free cells, against alloy films' coercive fields: 4.0 times as large on 9 values (mark 50%). This missed our marks. In clamped AlScN it's 6 times. Films switch by nuclei and moving walls. That slope's relative changes, against those of coercive fields: the changes are 39% off; 12 of 14 go the right way. This met our marks."], "members": [{"member": "n = 0 (Zn48O48)", "r²SCAN+rVV10": 385.1, "r²SCAN": 372.6, "PBEsol": 367.3, "LDA": 404.8, "HSE06": 411.2, "RPA@r²SCAN": 415.8}, {"member": "n = 8 (Zn40Mg8O48)", "r²SCAN+rVV10": 343.1, "r²SCAN": 334.0, "PBEsol": 318.1, "LDA": 346.2, "HSE06": 363.0}, {"member": "n = 16 (Zn32Mg16O48)", "r²SCAN+rVV10": 325.1, "r²SCAN": 318.3, "PBEsol": 302.9, "LDA": 328.1, "HSE06": 347.7}, {"member": "n = 24 (Zn24Mg24O48)", "r²SCAN+rVV10": 303.1, "r²SCAN": 304.3, "PBEsol": 291.3, "LDA": 310.3, "HSE06": 334.0}, {"member": "n = 32 (Mg32Zn16O48)", "r²SCAN+rVV10": 270.7, "r²SCAN": 277.0, "PBEsol": 262.2, "LDA": 272.2, "HSE06": 302.8}], "agreement": {"margin": 2.0, "all methods": {"on_each_member's_sign": {"agree": 5, "disagree": 0}, "on_each_pair's_order": {"agree": 10, "disagree": 0}}, "r²SCAN against r²SCAN+rVV10": {"on_each_member's_sign": {"agree": 5, "disagree": 0}, "on_each_pair's_order": {"agree": 10, "disagree": 0}, "mean_difference": -4.18, "mean_absolute_difference_as_percent_of_the_mean_size": 2.2, "mean_absolute_difference_in_changes_between_members_as_percent_of_their_mean_size": 17.8}, "PBEsol against r²SCAN+rVV10": {"on_each_member's_sign": {"agree": 5, "disagree": 0}, "on_each_pair's_order": {"agree": 10, "disagree": 0}, "mean_difference": -17.1, "mean_absolute_difference_as_percent_of_the_mean_size": 5.2, "mean_absolute_difference_in_changes_between_members_as_percent_of_their_mean_size": 16.1}, "LDA against r²SCAN+rVV10": {"on_each_member's_sign": {"agree": 5, "disagree": 0}, "on_each_pair's_order": {"agree": 10, "disagree": 0}, "mean_difference": 6.9, "mean_absolute_difference_as_percent_of_the_mean_size": 2.1, "mean_absolute_difference_in_changes_between_members_as_percent_of_their_mean_size": 15.1}, "HSE06 against r²SCAN+rVV10": {"on_each_member's_sign": {"agree": 5, "disagree": 0}, "on_each_pair's_order": {"agree": 10, "disagree": 0}, "mean_difference": 26.3, "mean_absolute_difference_as_percent_of_the_mean_size": 8.1, "mean_absolute_difference_in_changes_between_members_as_percent_of_their_mean_size": 12.2}}}, {"quantity": "the barrier on the lowest free path found, in meV per formula unit", "methods_and_checks": ["DFT, from structures that the learned potential PET-MAD proposed. Each semilocal functional has its own relaxations, and any other method is a single point on those of r²SCAN+rVV10. A film is a bulk cell, strained from its own composition's stress-free wurtzite phase. A barrier is its top over the starting state, so it leaves out the larger climb from any lower structure on the way. On a free path the rows of atoms needn't reverse in step, so its barrier depends on the cell's size. The main method is r²SCAN+rVV10. The other methods have only the saddle that is highest in the main one. Barriers have no measured values. The nearest checks against measurements follow, for r²SCAN+rVV10. The steepest slope of a uniform reversal's energy against its polarisation, in stress-free cells, against alloy films' coercive fields: 4.0 times as large on 9 values (mark 50%). This missed our marks. In clamped AlScN it's 6 times. Films switch by nuclei and moving walls. That slope's relative changes, against those of coercive fields: the changes are 39% off; 12 of 14 go the right way. This met our marks."], "members": [{"member": "n = 0 (Zn48O48)", "r²SCAN+rVV10": 80.5, "r²SCAN": 73.1, "PBEsol": 70.3, "LDA": 79.7, "HSE06": 67.6}, {"member": "n = 8 (Zn40Mg8O48)", "r²SCAN+rVV10": 71.9, "r²SCAN": 65.2, "PBEsol": 63.4, "LDA": 72.0, "HSE06": 58.8}, {"member": "n = 16 (Zn32Mg16O48)", "r²SCAN+rVV10": 68.3, "r²SCAN": 62.5, "PBEsol": 59.7, "LDA": 67.3, "HSE06": 57.1}, {"member": "n = 24 (Zn24Mg24O48)", "r²SCAN+rVV10": 65.5, "r²SCAN": 60.3, "PBEsol": 57.6, "LDA": 64.4, "HSE06": 55.5}, {"member": "n = 32 (Mg32Zn16O48)", "r²SCAN+rVV10": 69.0, "r²SCAN": 64.5, "PBEsol": 62.0, "LDA": 67.9, "HSE06": 60.2}], "agreement": {"margin": 2.0, "all methods": {"on_each_member's_sign": {"agree": 5, "disagree": 0}, "on_each_pair's_order": {"agree": 6, "disagree": 0, "too_close_to_tell": 4}}, "r²SCAN against r²SCAN+rVV10": {"on_each_member's_sign": {"agree": 5, "disagree": 0}, "on_each_pair's_order": {"agree": 8, "disagree": 0, "too_close_to_tell": 2}, "mean_difference": -5.92, "mean_absolute_difference_as_percent_of_the_mean_size": 8.3, "mean_absolute_difference_in_changes_between_members_as_percent_of_their_mean_size": 21.7}, "PBEsol against r²SCAN+rVV10": {"on_each_member's_sign": {"agree": 5, "disagree": 0}, "on_each_pair's_order": {"agree": 8, "disagree": 0, "too_close_to_tell": 2}, "mean_difference": -8.44, "mean_absolute_difference_as_percent_of_the_mean_size": 11.9, "mean_absolute_difference_in_changes_between_members_as_percent_of_their_mean_size": 21.1}, "LDA against r²SCAN+rVV10": {"on_each_member's_sign": {"agree": 5, "disagree": 0}, "on_each_pair's_order": {"agree": 9, "disagree": 0, "too_close_to_tell": 1}, "mean_difference": -0.78, "mean_absolute_difference_as_percent_of_the_mean_size": 1.2, "mean_absolute_difference_in_changes_between_members_as_percent_of_their_mean_size": 8.0}, "HSE06 against r²SCAN+rVV10": {"on_each_member's_sign": {"agree": 5, "disagree": 0}, "on_each_pair's_order": {"agree": 6, "disagree": 0, "too_close_to_tell": 4}, "mean_difference": -11.2, "mean_absolute_difference_as_percent_of_the_mean_size": 15.8, "mean_absolute_difference_in_changes_between_members_as_percent_of_their_mean_size": 34.2}}}, {"quantity": "the polarisation that reverses by the layered hexagonal structure, in μC/cm²", "methods_and_checks": ["DFT, from structures that the learned potential PET-MAD proposed. Each semilocal functional has its own relaxations, and any other method is a single point on those of r²SCAN+rVV10. A film is a bulk cell, strained from its own composition's stress-free wurtzite phase. The nearest checks against measurements follow, for r²SCAN+rVV10. The polarisation, against the remanent one of AlScN, AlBN, AlYN, AlGdN, GaScN and ZnMgO films: 7% off on 15 values (mark 10%); the changes are 37% off; 6 of 6 go the right way. This met our marks."], "members": [{"member": "n = 0 (Zn48O48)", "r²SCAN+rVV10": 94.5, "r²SCAN": 93.6, "PBEsol": 94.4, "LDA": 97.3}, {"member": "n = 8 (Zn40Mg8O48)", "r²SCAN+rVV10": 93.1, "r²SCAN": 92.3, "PBEsol": 92.9, "LDA": 95.8}, {"member": "n = 16 (Zn32Mg16O48)", "r²SCAN+rVV10": 91.5, "r²SCAN": 90.9, "PBEsol": 91.3, "LDA": 94.0}, {"member": "n = 24 (Zn24Mg24O48)", "r²SCAN+rVV10": 89.8, "r²SCAN": 89.4, "PBEsol": 89.5, "LDA": 92.0}, {"member": "n = 32 (Mg32Zn16O48)", "r²SCAN+rVV10": 87.8, "r²SCAN": 87.6, "PBEsol": 87.4, "LDA": 89.6}], "agreement": {"margin": 0.3, "all methods": {"on_each_member's_sign": {"agree": 5, "disagree": 0}, "on_each_pair's_order": {"agree": 10, "disagree": 0}}, "r²SCAN against r²SCAN+rVV10": {"on_each_member's_sign": {"agree": 5, "disagree": 0}, "on_each_pair's_order": {"agree": 10, "disagree": 0}, "mean_difference": -0.58, "mean_absolute_difference_as_percent_of_the_mean_size": 0.6, "mean_absolute_difference_in_changes_between_members_as_percent_of_their_mean_size": 10.8}, "PBEsol against r²SCAN+rVV10": {"on_each_member's_sign": {"agree": 5, "disagree": 0}, "on_each_pair's_order": {"agree": 10, "disagree": 0}, "mean_difference": -0.24, "mean_absolute_difference_as_percent_of_the_mean_size": 0.3, "mean_absolute_difference_in_changes_between_members_as_percent_of_their_mean_size": 4.2}, "LDA against r²SCAN+rVV10": {"on_each_member's_sign": {"agree": 5, "disagree": 0}, "on_each_pair's_order": {"agree": 10, "disagree": 0}, "mean_difference": 2.4, "mean_absolute_difference_as_percent_of_the_mean_size": 2.6, "mean_absolute_difference_in_changes_between_members_as_percent_of_their_mean_size": 15.0}}}]}